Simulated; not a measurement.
{"formula": "C9H6FNO3S", "space_group": "P-1", "property": "relaxed structure and formation energy", "method": {"name": "r²SCAN+rVV10", "program": "dft", "known_error": "On molecular and organic crystals with hydrogen in our tests, none with a Hubbard U, it put 14 formation energies 0.1 eV per atom below their measured enthalpies, and made volumes 5% too small, on average. Its competing phases and elements may have used any of our builds. Put on one zero, their energies agreed within 0.13 meV per atom in nine of ten, but about one magnetic run in fifty ended in another state."}, "notes": ["The hull is built from a list of measured and predicted phases of these elements, in the same method. Most of those were relaxed by a learned potential and then loosely by DFT, which in a few left the potential's cell as it was.", "The formation energy leaves out zero-point energy, which matters with so much hydrogen.", "The cohesive energy is relative to free atoms, and not to free molecules.", "An organic compound can lie far above the hull and still keep, since its bonds change only over high barriers.", "The groups are judged by their atoms' distances, and leave out bonds to metals.", "A label such as C1 counts that element's sites, in the structure's order.", "The formation energy is relative to graphite, H₂ molecules, O₂ molecules, N₂ molecules, orthorhombic S₈ and F₂ molecules.", "Our list of phases has no other structure of this formula, so none was compared.", "In a crystal of molecules, the gap in r²SCAN+rVV10 was typically 35 to 45% narrower than by G₀W₀ in our tests."], "structure": {"cell": {"a": 5.508, "b": 7.437, "c": 11.375, "alpha": 72, "beta": 76.8, "gamma": 86.61}, "sites": [["C", "2i", 0.0536, 0.2794, 0.2341], ["C", "2i", 0.0668, 0.2384, 0.4675], ["C", "2i", 0.1006, 0.1673, 0.685], ["C", "2i", 0.1348, 0.7578, 0.2848], ["C", "2i", 0.1704, 0.6884, 0.5017], ["C", "2i", 0.1736, 0.2361, 0.3381], ["C", "2i", 0.2011, 0.1654, 0.5621], ["C", "2i", 0.2351, 0.2482, 0.1406], ["C", "2i", 0.2695, 0.686, 0.3785], ["H", "2i", 0.1368, 0.6806, 0.7685], ["H", "2i", 0.2145, 0.7571, 0.1887], ["H", "2i", 0.2054, 0.1071, 0.7577], ["H", "2i", 0.2772, 0.6327, 0.574], ["H", "2i", 0.3827, 0.1046, 0.54], ["H", "2i", 0.4529, 0.6281, 0.355], ["O", "2i", 0.2588, 0.0709, 0.9729], ["O", "2i", 0.3871, 0.4082, 0.8957], ["O", "2i", 0.4476, 0.1922, 0.1787], ["N", "2i", 0.4073, 0.1863, 0.3052], ["S", "2i", 0.2373, 0.2553, 0.9856], ["F", "2i", 0.0416, 0.6843, 0.0112]], "relaxed_in": "r²SCAN+rVV10", "before_relaxation": {"source": "a measured one from the Crystallography Open Database", "space_group": "P-1", "cell": {"a": 5.682, "b": 7.984, "c": 11.594, "alpha": 70.6, "beta": 77.45, "gamma": 86.01}, "sites": [["C", "2i", 0.0531, 0.2715, 0.237], ["C", "2i", 0.0708, 0.2356, 0.4677], ["C", "2i", 0.1041, 0.1698, 0.6822], ["C", "2i", 0.1177, 0.7558, 0.2918], ["C", "2i", 0.1551, 0.6916, 0.5047], ["C", "2i", 0.1727, 0.2335, 0.3388], ["C", "2i", 0.2007, 0.1651, 0.5625], ["C", "2i", 0.2247, 0.2511, 0.1445], ["C", "2i", 0.2492, 0.6864, 0.3844], ["H", "2i", 0.1071, 0.6969, 0.7645], ["H", "2i", 0.1798, 0.7519, 0.2116], ["H", "2i", 0.1905, 0.122, 0.7452], ["H", "2i", 0.2442, 0.646, 0.5668], ["H", "2i", 0.3516, 0.1151, 0.5454], ["H", "2i", 0.3998, 0.6366, 0.3664], ["O", "2i", 0.2678, 0.0885, 0.9878], ["O", "2i", 0.4009, 0.3861, 0.9065], ["O", "2i", 0.4379, 0.2058, 0.1794], ["N", "2i", 0.4001, 0.1962, 0.3063], ["S", "2i", 0.2128, 0.274, 0.991], ["F", "2i", 0.026, 0.6851, 0.0233]]}}, "values": {"formation_energy_eV_per_atom": -0.245, "energy_above_hull_meV_per_atom": 385, "cohesive_energy_eV_per_atom": 5.04, "band_gap_eV": 3.27, "gap_is_direct": true, "least_direct_gap_eV": 3.27, "density_g_per_cm3": 1.75, "volume_Å3_per_atom": 10.27, "magnetic_order": "none", "covalent_groups_of_non_metals_per_formula_unit": {"C9H6FNO3S": 1}, "dimensions_of_bonding": 0, "is_polar": false, "nearest_neighbours_Å": {"C–H": 1.08, "C–N": 1.32, "C–O": 1.34, "C–C": 1.35, "O–S": 1.42, "S–F": 1.57}, "neighbours": {"C1, C3, C4, C5, C7 and C9": "1 H at 1.08 Å and 2 C at 1.35 to 1.43 Å (C–C–C 103 to 120°)", "C2": "3 C (2 at 1.40 and 1 at 1.46 Å)", "C6": "1 N at 1.32 Å and 2 C at 1.43 and 1.46 Å", "C8": "1 O at 1.34 Å, 1 C at 1.35 Å (O–C–C 112°) and 1 S at 1.74 Å", "H1, H2, H3, H4, H5 and H6": "1 C at 1.08 Å", "O1 and O2": "1 S at 1.42 Å", "O3": "1 C at 1.34 Å and 1 N at 1.39 Å (C–O–N 107°)", "N": "1 C at 1.32 Å and 1 O at 1.39 Å (C–N–O 107°)", "S": "2 O at 1.42 Å (121° apart), 1 F at 1.57 Å and 1 C at 1.74 Å", "F": "1 S at 1.57 Å"}, "lowest_mixture_of_other_formulas": [{"formula": "C", "share_of_atoms": 0.381}, {"formula": "NH4HCO3", "space_group": "Pccn", "share_of_atoms": 0.318, "formation_energy_eV_per_atom": -0.965, "structure_is_from": "the Materials Project"}, {"formula": "NH4HF2", "space_group": "Pmna", "share_of_atoms": 0.127, "formation_energy_eV_per_atom": -1.183, "structure_is_from": "the Materials Project"}, {"formula": "(H3O)F", "space_group": "Pnma", "share_of_atoms": 0.079, "formation_energy_eV_per_atom": -1.363, "structure_is_from": "the Materials Project"}, {"formula": "CO2", "space_group": "Pa-3", "share_of_atoms": 0.048, "formation_energy_eV_per_atom": -1.384, "structure_is_from": "the Materials Project"}, {"formula": "S", "share_of_atoms": 0.048}], "energy_above_that_mixture_meV_per_atom": 385}, "measured": ["Measured at 298 K: a = 5.682 Å, b = 7.984 Å, c = 11.594 Å, α = 70.60°, β = 77.45° and γ = 86.01° (Leng and Qin, Chemical communications (Cambridge, England), 2018; COD 7124495). The relaxed volume is 10.9% smaller. In the measured cell, the relaxed fractional coordinates put the farthest atom 0.31 Å from its measured place. One S atom's nearest F in the measured crystal lies at 1.41 Å, and in the relaxed one those two lie 1.57 Å apart. Either the calculation or the measurement may be at fault, since published coordinates are often much less sure than the cell.", "Measured: volume 11.53 Å³/atom (298 K, diffraction)."], "notes_on_the_results": {"notes": ["DFT reaches this structure both by itself and after a learned potential has taken the relaxation's first steps. No distortion of lower symmetry was looked for, except any that an order of spins or orbitals brings, so the crystal may be unstable against one.", "Its volume ends 11% smaller and its cell's b ends 7% shorter than in the measured structure from which it began. The calculation leaves out thermal and zero-point expansion.", "The strongest bonds, judged by their lengths, form separate C₉H₆O₃NSF groups, and the shortest contact between those is H–H at 2.24 Å. Between atoms other than H it is F–F at 2.90 Å.", "No moments survive from a start with parallel spins.", "The band gap is direct, at the zone-boundary point k = (0.5, 0.5, 0.5). Here k is in the reciprocal axes of the conventional cell."]}, "run_times": {"relaxation_and_ground_state": ["The learned potential PET-MAD, first guess at the structure, which DFT may not use (42 atoms): 33 s on 4 vCPUs (AMD EPYC).", "r²SCAN+rVV10 single point, 2 runs (42 atoms, 24 k-points, spin-polarised): 8 to 10 s each on 16 vCPUs (AMD EPYC).", "r²SCAN+rVV10 relaxation, 5 runs (42 atoms): from 9 s (24 k-points, 2 steps) to 36 s (24 k-points, 17 steps) on 16 vCPUs (AMD EPYC), summing to 97 s.", "r²SCAN+rVV10 single point with band energies, 2 runs (42 atoms, 24 k-points): 8 s (bands at 24 k-points) and 12 s (bands at 126 k-points) on 16 vCPUs (AMD EPYC).", "Together these used 38 vCPU-minutes."]}}